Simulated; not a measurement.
{"formula": "TlAlSiO4", "space_group": "Pnma", "property": "point defect", "of": {"defect": "Pb on Tl's site"}, "method": {"name": "HSE06 supercell at one k-point, with the atoms held where r²SCAN left them after a search in PBEsol, and corrected for its size", "program": "VASP 6.6.1, with our DFT code for the band gap and the permittivities, and pydefect 0.10.1 for the correction"}, "notes": ["Charges from +1 to −1 were calculated, in a supercell of 56 atoms whose images lie 9.8 Å apart. There, at one mean-value k-point, away from Γ, VASP relaxed twelve defect structures with PBEsol, and then, with r²SCAN, the best at each charge that the defect held. A relaxation stops, often at its first step in the second functional, once it is predicted to gain under 4 meV more in the first or 8 meV in the second, and that gain is counted. One that runs out of steps may have up to 50 meV left. The size correction (after Kumagai and Oba) uses a static permittivity of 10 to 23 by axis.", "Spin–orbit coupling is left out, and could move a level in the 6p shell of Pb by half an eV or more, though hardly one in its 6s shell.", "Only the nearest neighbours are listed, so longer bonds may be left out.", "In such a compound of Tl, HSE06's gap may be too wide as well as too narrow, and the levels' depths err with it.", "The remaining notes are on the crystal's structure and ground state.", "The gap in r²SCAN is typically 20 to 30% too narrow, by our tests.", "With spin–orbit coupling a gap in r²SCAN is usually too narrow, so it needn't be nearer the real one than the gap without."], "caution": "Some of these results are doubtful; see the notes after them.", "structure": {"cell": {"a": 8.198, "b": 5.408, "c": 9.51}, "sites": [["Tl", "4c", 0.009, 0.25, 0.1834], ["Al", "4c", 0.3079, 0.25, 0.9124], ["Si", "4c", 0.2087, 0.25, 0.5731], ["O", "4c", 0.0148, 0.25, 0.562], ["O", "4c", 0.269, 0.25, 0.734], ["O", "8d", 0.2146, 0.5075, 0.9932]], "relaxed_in": "r²SCAN", "starting_structure": "a measured one from the Crystallography Open Database"}, "values": {"host_band_gap_eV": 4.82, "stable_charges": null, "transition_levels": [{"charges": "+1/0", "above_valence_band_eV": null, "below_conduction_band_eV": null}, {"charges": "0/-1", "above_valence_band_eV": null, "below_conduction_band_eV": null}]}, "ground_state": {"method": "r²SCAN", "program": "our DFT code", "energy_above_hull_meV_per_atom": 0, "magnetic_order": "none"}, "notes_on_the_results": {"notes": ["VASP then ran HSE06 on three of the defect's structures and on the perfect cell, with the atoms held. Those are the states that were stable in r²SCAN or might become so, and the hybrid hasn't tested any other charge. The valence-band top is the perfect cell's highest level, moved by r²SCAN's step from its k-point to the true top, and the gap of 4.8 eV is HSE06's by our DFT code. These values leave out spin–orbit coupling, which narrows the ground state's gap by 0.22 eV.", "As the Fermi level rises through the gap, the defect's charge seems to go from +1 to 0, then −1. (+1/0) isn't settled: at a charge of 0, the study in r²SCAN, with self-interaction taken out, traps its electron, and the hybrid binds it less than that study does, and by under 0.6 eV if at all, on a structure from that study. Whatever that state's energy, the charges +1 and −1 cross 4.41 eV above the valence-band top and 0.41 eV below the conduction-band bottom, so the donor level is at least that deep. (0/−1) isn't settled: at a charge of 0, the study in r²SCAN, with self-interaction taken out, traps its electron, and the hybrid binds it less than that study does, and by under 0.6 eV if at all, on a structure from that study. The charge of −1 may not be stable at all, since the state at a charge of 0 may lie lower.", "Counting from the valence-band top, the study from r²SCAN's energies, in the same gap, has (+1/0) at 3.66 eV. That study's energy at a charge of 0 isn't plain r²SCAN's, whose self-interaction tends to spread a carrier. The trapped electron's energy is taken from its orbital, as calculated in the same structure without that carrier.", "At a charge of +1, it has 6 O at 2.51 to 2.99 Å, where Tl had 6 O at 2.81 to 3.30 Å, and lies 0.4 Å off the site. At a charge of −1, it has 5 O at 2.67 to 3.19 Å, where Tl had 6 O at 2.81 to 3.30 Å (of which 4 O are now 3.53 to 3.60 Å away), and lies 0.8 Å off the site, and one Tl atom has moved 0.9 Å towards the defect's site.", "With self-interaction taken out, the study in r²SCAN traps an electron 1.17 eV from the conduction-band bottom, at a charge of 0. Methods can differ by half an eV or more on such a carrier, even on one structure.", "These further numbers aren't settled. A state at a charge of 0 isn't counted, since a carrier is bound less than in r²SCAN with its self-interaction taken out. If it is counted, then by HSE06's own states, at +1, 0 and −1, (+1/0) lies 0.57 eV below the conduction-band bottom, and (0/−1) lies 0.25 eV below the conduction-band bottom.", "No starting structure put a second electron into the first one's distortion, so a state with two may lie lower than any here, which would deepen its level or add one.", "The remaining notes are on the crystal's structure and ground state.", "The crystal's relaxation began in space group P2_1/c with 28 atoms in the primitive cell, and ended within 0.03 Å of the higher symmetry of space group Pnma.", "Learned potentials relaxed some other structures of this formula and put them higher, and DFT didn't calculate them, so one may still be lower."], "on_the_method": {"known_error": "Twenty donors' levels were 0.13 eV from measured ones on average, but the eight deeper than 0.1 eV were 0.3 off and the worst 1.2."}}, "run_times": {"this_property": ["Our DFT code, r²SCAN single point (28 atoms, 24 k-points): 19 s on 4 vCPUs (Intel Xeon).", "Our DFT code, r²SCAN single point (28 atoms, 90 k-points): 19 s on 16 vCPUs (Intel Xeon).", "Our DFT code, HSE06 single point (28 atoms, 18 k-points): 2.0 min on 16 vCPUs (Intel Xeon).", "Our DFT code, r²SCAN single point with band energies (28 atoms, 54 k-points, bands at 4 k-points): 13 s on 16 vCPUs (Intel Xeon).", "Our DFT code, r²SCAN DFPT Γ-point phonons, permittivity and Born charges with their ground state (28 atoms, 24 k-points, further k-points of its own for the field's response): 62 s on 16 vCPUs (AMD EPYC).", "pydefect, finite-size charge corrections, 20 runs: 2 to 4 s each on 4 vCPUs, summing to 47 s.", "Its runs, timed or not, include those on the perfect crystal, and the semilocal search for the defect's structures."]}}